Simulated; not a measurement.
{"formula": "ZrTi2Ni2Pd2As4", "space_group": "Pm", "property": "orbital make-up of the electronic states", "method": {"name": "r²SCAN, with Löwdin's projections of the states", "program": "our DFT code", "known_error": "In our tests on 61 crystals, our DFT code and VASP agreed within 0.05 eV on a centre and 1 point on a share nine times in ten, but another choice of orbitals often changes a share by 10 to 60% of itself, and typically moves a centre by 0.1 eV, or by 0.3 for an early metal's d and 0.7 for a metal's p."}, "notes": ["Our DFT code projects the states on free atoms' orbitals, made orthogonal by Löwdin's method, and our own script averages over energy, so counts and shares are approximate.", "A shell's centre is the mean energy of the middle 80% of its filled states, over all its element's atoms, and its marks are the means around their 10% and 90% points. Its count includes its share of the bonds, so a formally empty shell has one too.", "Energies are from the Fermi level, and states are counted down to −12 eV, or −17 for Zr 4d, Ti 3d, As 4s and As 4p. A shell may have gaps between its marks, so its centre is a mean and needn't be a level. Weight in a distant band can pull a mark far out, and the centre too.", "Densities of states are of both spins, and are converged to about 5%, except beside narrow peaks and in dips. Those at the Fermi level are averaged over about 0.1 eV, so beside a steep edge they take in its tail.", "The rest of the states lies in shells that aren't named, such as most elements' outer s, or in no orbital, as between the atoms. Most metals' empty p shells aren't projected on, so their neighbours' counts and shares take in part of that weight."], "values": {"filled_shells": {"Zr 4d": {"electrons_per_atom": 3.2, "centre_eV": -3.1, "lower_mark_eV": -7.9, "upper_mark_eV": -0.7}, "Ti 3d": {"electrons_per_atom": 2.9, "centre_eV": -2.26, "lower_mark_eV": -6.0, "upper_mark_eV": -0.6}, "Ni 3d": {"electrons_per_atom": 8.9, "centre_eV": -2.4, "lower_mark_eV": -4.3, "upper_mark_eV": -1.0}, "Pd 4d": {"electrons_per_atom": 9.2, "centre_eV": -3.74, "lower_mark_eV": -5.6, "upper_mark_eV": -1.7}, "As 4s": {"electrons_per_atom": 1.6, "centre_eV": -12.16, "lower_mark_eV": -12.9, "upper_mark_eV": -7.9}, "As 4p": {"electrons_per_atom": 3.8, "centre_eV": -4.29, "lower_mark_eV": -6.4, "upper_mark_eV": -1.3}}, "states_at_the_fermi_level_per_eV_per_atom": 0.17, "mean_states_per_eV_per_atom_in_ranges_from_the_fermi_level": {"−1.5 to 0 eV": 0.6, "−0.3 to 0 eV": 0.19, "0 to 0.3 eV": 0.53, "0 to 1.5 eV": 0.74}, "shares_at_the_fermi_level_percent": {"Ti 3d": 42, "Ni 3d": 19, "As 4p": 15, "Zr 4d": 10, "Pd 4d": 7, "As 4s": 1, "the rest": 4}, "states_at_the_fermi_level_per_eV_per_atom_of_its_element": {"Zr 4d": 0.19, "Ti 3d": 0.39, "Ni 3d": 0.18, "Pd 4d": 0.065, "As 4s": 0.004, "As 4p": 0.07}}, "structure": {"cell": {"a": 6.422, "b": 3.778, "c": 7.311, "beta": 90.25}, "sites": [["Zr", "1a", 0, 0, 0], ["Ti", "1a", 0.4936, 0, 0.8685], ["Ti", "1b", 0.9278, 0.5, 0.3863], ["Ni", "1a", 0.0849, 0, 0.6343], ["Ni", "1b", 0.8443, 0.5, 0.7438], ["Pd", "1a", 0.6063, 0, 0.2645], ["Pd", "1b", 0.3095, 0.5, 0.1285], ["As", "1a", 0.2051, 0, 0.3373], ["As", "1a", 0.7089, 0, 0.5856], ["As", "1b", 0.2259, 0.5, 0.7811], ["As", "1b", 0.7065, 0.5, 0.0512]], "relaxed_in": "r²SCAN", "starting_structure": "a calculated one from the Open Quantum Materials Database"}, "ground_state": {"method": "r²SCAN", "program": "our DFT code", "energy_above_hull_meV_per_atom": 20, "magnetic_order": "none"}, "notes_on_the_results": {"notes": ["Within 1.5 eV of the Fermi level the density of states, per eV and atom and averaged over about 0.1 eV, is highest (1.11) at −0.70 eV. Within 1.5 eV of the Fermi level it is lowest (0.16) at −0.05 eV."]}, "run_times": {"this_property": ["Our DFT code, r²SCAN single point with density of states (11 atoms, 300 k-points, 1,530-point k-mesh for the density of states): 81 s on 16 vCPUs (AMD EPYC)."]}}